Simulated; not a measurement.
{"title": "In in place of Si, by its depth in Si(001)-2×1, with its top layer of P", "sort": "surface segregation", "process": "epitaxy on Si from the vapour, or its doping, pretreatment or contamination", "equation": "In (deep) + Si (shallow) → In (shallow) + Si (deep)", "surface": "Si(001)-2×1, with its top layer of P: rows of dimers, eight to a cell. It is clean.", "series": [{"series": "surface segregation, as the dopant changes (crystal: Si; face: (001)-2×1; cover: none; top layers: with its top layer of P; where the dopant replaces only Si, whose outermost layer is the buried second one)", "what_changes": "the dopant", "here": "In"}, {"series": "surface segregation, as the top layers change (dopant: In; crystal: Si; face: (001)-2×1; cover: none)", "what_changes": "the top layers", "here": "with its top layer of P, where the dopant replaces only Si, whose outermost layer is the buried second one"}], "method": {"slab": "The slab has 14 atomic layers, and was built at the bulk's r²SCAN+rVV10 lattice constants. Its lowest two layers are held, as is the underside's ending of H. The top's reconstruction and cover were chosen, and weren't tested against others. The dopant was relaxed from the lattice's sites. No other form, such as an interstitial, was searched for. For this record DFT relaxed all but the 64 held atoms of the slab's 256 (InSi₂₀₇P₁₆H₃₂), in a periodic cell of 15.37 by 15.37 Å at 90° (2.36 nm²) that is 32.5 Å high. Any DFT that went into making the slab beforehand, as for its lattice constants, was done in our DFT code, another plane-wave PAW code.", "dft": "Plane-wave PAW DFT in VASP 6.6.1, with a cutoff of 500 eV, the single k-point (0.25, 0.25), Gaussian smearing of 0.02 eV and a dipole correction. The PAW datasets are VASP's H_GW, In_d, P_h and Si, whose projectors are applied in real space on slabs. Structures were converged on r²SCAN+rVV10's own forces, to 0.03 eV/Å unless a doubt says otherwise, by our optimiser, in which a learned potential only chooses the next point. Each energy is then a single point from a fresh start, with its total moment held at a whole number. Where a closed shell on a slab had orbitals that polarise easily, or a narrow gap, a start with opposed moments was tried too, and a triplet if that won, if the gap was narrow or, in r²SCAN+rVV10, if one atom had filled and empty levels close together. A molecule with a small gap was tried at other total moments. Other methods began from r²SCAN+rVV10's moments, and on a slab kept an open shell's total. The lowest state is given, and that search can miss a lower one. The values in HSE06-D3(BJ), rev-vdW-DF2 and RPBE are such single points on r²SCAN+rVV10's structures, and not those methods' own minima or saddles. RPBE has no dispersion term, so can put a state that dispersion binds, as it does a large adsorbed molecule, far too high. Short launches in RPBE start each run, seed its spins, and print the charges of r²SCAN+rVV10's orbitals, which they then hold still. Their energies and forces, of which VASP can warn, aren't used.", "search": "Each slab was relaxed by DFT from the built lattice, with no search for rebuilt forms, so a lower form may exist."}, "known_errors": ["This sort of step missed our check against measurements. Against 6 measured segregation enthalpies on Si(001) and Ge(001), r²SCAN+rVV10 was off by 0.29 eV on average (53% of their mean size), and too low in 4. On the same structures the error was 0.30 eV (53%) in HSE06-D3(BJ), 0.26 eV (47%) in rev-vdW-DF2, 0.28 eV (51%) in RPBE. Of 9 differences over 0.3 eV between those cases, r²SCAN+rVV10 had the right sign in 8, and was off by 0.39 eV (72%) on average. The references are all one laboratory's, from growth that may not have reached equilibrium, and no compound was checked. These checks, and any counts of repeated searches, are from calculations in our DFT code, another code. On our DFT code's structures for 81 cases, VASP's barriers and energies differed from that code's by a mean 0.016 eV in r²SCAN+rVV10 (1.4% of their mean size), by 0.009 eV or less in HSE06-D3(BJ) and RPBE (under 1%), and by 0.031 eV in rev-vdW-DF2 (3%). In the 38 quickest of 64 cases that were repeated whole, r²SCAN+rVV10's values differed by a median 0.013 eV (1%). But three of those searches ended with another path or site, and had values up to fourfold, or 1.5 eV, apart.", "In our DFT code, a finer k-mesh moved barriers and reaction energies by under 0.01 eV on average (under 1%), and by 0.17 eV at most.", "Segregation energies can depend more on the k-mesh than that average, where the dopant gives a carrier. A dopant can also give its carrier to the surface's own states, and its energy then needn't have levelled off by the deep reference's layer. Those tests were in our DFT code.", "Energies are electronic ones, extrapolated to no smearing, with no zero-point, thermal or entropy terms and no spin–orbit coupling. They hold for this slab and coverage, and the slab's size wasn't varied for this case."], "doubts": ["Some of these results are doubtful; see the notes after them."], "values": [{"quantity": "segregation energy to the second atomic layer", "definition": "The neutral slab's energy with the In atom there, less that with it in the ninth atomic layer, so it's negative where the shallower site is favoured. There is one In atom to 236 Å² of the face, so neither state is the dilute bulk's.", "eV": {"r²SCAN+rVV10": -1.28, "HSE06-D3(BJ)": -1.35, "rev-vdW-DF2": -1.13, "RPBE": -1.15}, "agreement": "The slab's 3 methods with dispersion agree on the sign, and span 0.22 eV, or 17% of r²SCAN+rVV10's value. RPBE, without dispersion, has the same sign as r²SCAN+rVV10."}, {"quantity": "segregation energy to the third atomic layer (between the dimer rows)", "definition": "As for the value before, at this site.", "eV": {"r²SCAN+rVV10": -0.86, "HSE06-D3(BJ)": -0.84, "rev-vdW-DF2": -0.77, "RPBE": -0.77}, "agreement": "The slab's 3 methods with dispersion agree on the sign, and span 0.09 eV, or 10% of r²SCAN+rVV10's value. RPBE, without dispersion, has the same sign as r²SCAN+rVV10."}, {"quantity": "segregation energy to the third atomic layer (under a dimer row)", "definition": "As for the value before, at this site.", "eV": {"r²SCAN+rVV10": 0.21, "HSE06-D3(BJ)": 0.2, "rev-vdW-DF2": 0.24, "RPBE": 0.27}, "agreement": "The slab's 3 methods with dispersion agree on the sign, and span 0.04 eV, or 19% of r²SCAN+rVV10's value. RPBE, without dispersion, has the same sign as r²SCAN+rVV10."}, {"quantity": "segregation energy to the fourth atomic layer (between the dimer rows)", "definition": "As for the value before, at this site.", "eV": {"r²SCAN+rVV10": -0.58, "HSE06-D3(BJ)": null, "rev-vdW-DF2": -0.51, "RPBE": -0.52}, "agreement": "The slab's 2 methods with dispersion agree on the sign, and span 0.07 eV, or 12% of r²SCAN+rVV10's value. RPBE, without dispersion, has the same sign as r²SCAN+rVV10."}, {"quantity": "segregation energy to the fourth atomic layer (under a dimer row)", "definition": "As for the value before, at this site.", "eV": {"r²SCAN+rVV10": 0.27, "HSE06-D3(BJ)": 0.31, "rev-vdW-DF2": 0.26, "RPBE": 0.28}, "agreement": "The slab's 3 methods with dispersion agree on the sign, and span 0.05 eV, or 19% of r²SCAN+rVV10's value. RPBE, without dispersion, has the same sign as r²SCAN+rVV10."}, {"quantity": "segregation energy to the sixth atomic layer", "definition": "As for the value before, at this site.", "eV": {"r²SCAN+rVV10": -0.07, "HSE06-D3(BJ)": null, "rev-vdW-DF2": -0.06, "RPBE": -0.06}, "agreement": "The slab's 2 methods with dispersion agree on the sign, and span 0.01 eV. RPBE, without dispersion, has the same sign as r²SCAN+rVV10."}], "notes": ["HSE06-D3(BJ) gave no energy for the state “In in the fourth atomic layer (between the dimer rows)” and the state “In in the sixth atomic layer”. Its calculation crashed, or ran out of time or memory.", "HSE06-D3(BJ)'s values, and any that build on them, are less sure for the state “In in the second atomic layer”, the state “In in the third atomic layer (between the dimer rows)”, the state “In in the fourth atomic layer (under a dimer row)” and the state “In in the ninth atomic layer”, where r²SCAN+rVV10's gap is under 0.3 eV, since exact exchange on so few k-points can open a false gap.", "HSE06-D3(BJ)'s exact exchange is on VASP's coarser grid (PRECFOCK = Fast). "], "states": {"about": "All of these are r²SCAN+rVV10's, unless a key names another method. An atom's number is its place in the cell, and a bonded neighbour is any atom within about 1.3 times the sum of the covalent radii, which at a saddle can be a mere contact. An atom's moment is that within its Voronoi cell. A slab's gap and edges are those of the whole thin slab at its k-points, surface states and underside included, so they aren't the material's own. Those points omit Γ, so they can overstate even the slab's gap, and serve only to compare states. The dipole is the whole cell's, and is positive where its positive end is on top. Bader's charges are left out where their basins were doubtful, and on a slab with covalent bonds between like atoms, where their signs can mislead. Hirshfeld's are on another scale, and are usually several times smaller. ", "each": [{"state": "In in the second atomic layer", "formula": "InSi₂₀₇P₁₆H₃₂", "forms_relaxed_by_dft": 5, "bonded_neighbours_Å": {"In23": "Si38 2.56, Si39 2.58, P7 2.59, P11 2.60"}, "hirshfeld_charges_e": {"In23": 0.18}, "moments_muB": {"cell": 1.0, "P11": 0.17, "P7": 0.15, "Si39": 0.14}, "gap_eV": {"r²SCAN+rVV10": 0.27, "HSE06-D3(BJ)": 0.54}, "band_edges_from_the_vacuum_eV": {"r²SCAN+rVV10": {"highest_filled": -5.74, "lowest_empty": -5.48}, "HSE06-D3(BJ)": {"highest_filled": -6.0, "lowest_empty": -5.46}}, "dipole_e_Å": -1.01, "positions_Å": "P7 8.62 3.60 24.61; P11 8.63 7.92 24.59; In23 7.76 5.75 23.46; Si38 5.59 5.77 22.10; Si39 9.64 5.77 21.69"}, {"state": "In in the third atomic layer (between the dimer rows)", "formula": "InSi₂₀₇P₁₆H₃₂", "forms_relaxed_by_dft": 2, "bonded_neighbours_Å": {"In38": "Si22 2.55, Si23 2.55, Si54 2.58, Si58 2.58"}, "hirshfeld_charges_e": {"In38": 0.08}, "moments_muB": {"cell": 1.0}, "gap_eV": {"r²SCAN+rVV10": 0.08, "HSE06-D3(BJ)": 0.18}, "band_edges_from_the_vacuum_eV": {"HSE06-D3(BJ)": {"highest_filled": -5.97, "lowest_empty": -5.79}}, "dipole_e_Å": -0.96, "positions_Å": "Si22 3.48 5.77 23.41; Si23 8.05 5.76 23.41; In38 5.76 5.76 22.28; Si54 5.77 3.76 20.65; Si58 5.77 7.77 20.65"}, {"state": "In in the third atomic layer (under a dimer row)", "formula": "InSi₂₀₇P₁₆H₃₂", "forms_relaxed_by_dft": 2, "bonded_neighbours_Å": {"In39": "Si55 2.47, Si59 2.47, Si24 2.53, Si23 2.53"}, "hirshfeld_charges_e": {"In39": 0.08}, "moments_muB": {"cell": 1.0, "Si24": 0.13, "Si23": 0.13, "In39": 0.12}, "gap_eV": {"r²SCAN+rVV10": 0.32, "HSE06-D3(BJ)": 0.6}, "band_edges_from_the_vacuum_eV": {"r²SCAN+rVV10": {"highest_filled": -5.66, "lowest_empty": -5.34}, "HSE06-D3(BJ)": {"highest_filled": -5.9, "lowest_empty": -5.29}}, "dipole_e_Å": -0.97, "positions_Å": "Si23 7.83 5.76 23.38; Si24 11.38 5.76 23.38; In39 9.61 5.76 21.58; Si55 9.60 3.66 20.28; Si59 9.61 7.86 20.28"}, {"state": "In in the fourth atomic layer (between the dimer rows)", "formula": "InSi₂₀₇P₁₆H₃₂", "forms_relaxed_by_dft": 2, "bonded_neighbours_Å": {"In58": "Si74 2.55, Si75 2.55, Si42 2.56, Si38 2.56"}, "hirshfeld_charges_e": {"In58": 0.08}, "moments_muB": {"cell": 1.0}, "gap_eV": {"r²SCAN+rVV10": 0.07}, "dipole_e_Å": -0.87, "positions_Å": "Si38 5.77 5.64 22.30; Si42 5.76 9.74 22.30; In58 5.76 7.69 20.76; Si74 3.82 7.69 19.11; Si75 7.70 7.68 19.11"}, {"state": "In in the fourth atomic layer (under a dimer row)", "formula": "InSi₂₀₇P₁₆H₃₂", "forms_relaxed_by_dft": 2, "bonded_neighbours_Å": {"In59": "Si39 2.46, Si43 2.46, Si76 2.50, Si75 2.51"}, "hirshfeld_charges_e": {"In59": 0.06}, "moments_muB": {"cell": 1.0}, "gap_eV": {"r²SCAN+rVV10": 0.15, "HSE06-D3(BJ)": 0.32}, "band_edges_from_the_vacuum_eV": {"r²SCAN+rVV10": {"highest_filled": -5.75, "lowest_empty": -5.61}, "HSE06-D3(BJ)": {"highest_filled": -6.0, "lowest_empty": -5.67}}, "dipole_e_Å": -0.97, "positions_Å": "Si39 9.60 5.65 21.73; Si43 9.60 9.72 21.73; In59 9.61 7.69 20.34; Si75 7.43 7.69 19.10; Si76 11.78 7.69 19.09"}, {"state": "In in the sixth atomic layer", "formula": "InSi₂₀₇P₁₆H₃₂", "forms_relaxed_by_dft": 2, "bonded_neighbours_Å": {"In87": "Si75 2.51, Si71 2.51, Si103 2.53, Si102 2.56"}, "hirshfeld_charges_e": {"In87": 0.08}, "moments_muB": {"cell": 1.0, "Si102": 0.15}, "gap_eV": {"r²SCAN+rVV10": 0.11}, "band_edges_from_the_vacuum_eV": {"r²SCAN+rVV10": {"highest_filled": -5.78, "lowest_empty": -5.67}}, "dipole_e_Å": -1.0, "positions_Å": "Si71 7.56 3.70 19.29; Si75 7.56 7.82 19.29; In87 7.65 5.76 17.86; Si102 5.60 5.76 16.32; Si103 9.72 5.77 16.42"}, {"state": "In in the ninth atomic layer", "formula": "InSi₂₀₇P₁₆H₃₂", "forms_relaxed_by_dft": 2, "bonded_neighbours_Å": {"In139": "Si123 2.51, Si151 2.51, Si155 2.53, Si122 2.57"}, "hirshfeld_charges_e": {"In139": 0.08}, "moments_muB": {"cell": 1.0, "Si122": 0.15}, "gap_eV": {"r²SCAN+rVV10": 0.11, "HSE06-D3(BJ)": 0.27}, "band_edges_from_the_vacuum_eV": {"r²SCAN+rVV10": {"highest_filled": -5.79, "lowest_empty": -5.68}, "HSE06-D3(BJ)": {"highest_filled": -6.04, "lowest_empty": -5.76}}, "dipole_e_Å": -0.94, "positions_Å": "Si122 5.61 7.70 15.18; Si123 9.76 7.69 15.29; In139 7.76 7.68 13.77; Si151 7.68 5.63 12.32; Si155 7.67 9.75 12.33"}]}, "notes_on_the_results": {"doubts": ["As DFT relaxed the state “In in the third atomic layer (under a dimer row)”, P8–In39 and P11–In39 parted."]}, "run_times": ["r²SCAN+rVV10 relaxation in VASP, with the learned potential PET-MAD choosing the steps, 17 runs (256 atoms): 6,199 to 19,490 s each on 32 vCPUs (AMD EPYC, Intel Xeon).", "r²SCAN+rVV10 single point in VASP, after a rough start in RPBE, 17 runs (256 atoms): 5,415 to 11,769 s each on 32 vCPUs (AMD EPYC, Intel Xeon).", "rev-vdW-DF2 single point in VASP, after a rough start in RPBE, 7 runs (256 atoms): 2,189 to 5,457 s each on 32 vCPUs (AMD EPYC, Intel Xeon).", "RPBE single point in VASP, after a rough start in RPBE, 7 runs (256 atoms): 1,544 to 5,890 s each on 32 vCPUs (AMD EPYC, Intel Xeon).", "HSE06-D3(BJ) single point in VASP, after a rough start in RPBE, 5 runs (256 atoms): 10,432 to 52,027 s each on 32 vCPUs (AMD EPYC, Intel Xeon).", "a single point in VASP, with no result as it passed its time limit, 6 runs: 54,004 s each on 32 vCPUs (AMD EPYC, Intel Xeon)."]}